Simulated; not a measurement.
{"formula": "BeZnSn2As4", "space_group": "I-4", "property": "point defect", "of": {"defect": "Al on Be's site"}, "method": {"name": "HSE06 supercell at one k-point, with the atoms held where r²SCAN left them after a search in PBEsol, and corrected for its size", "program": "VASP 6.6.1, with our DFT code for the band gap and the permittivities, and pydefect 0.10.1 for the correction", "known_error": "Twenty donors' levels were 0.13 eV from measured ones on average, but the eight deeper than 0.1 eV were 0.3 off and the worst 1.2."}, "notes": ["Charges from +1 to −1 were calculated, in a supercell of 48 atoms whose images lie 10.7 Å apart. There, at one mean-value k-point, away from Γ, VASP relaxed eight defect structures with PBEsol, and then, with r²SCAN, the best at each charge that the defect held. A relaxation stops, often at its first step in the second functional, once it is predicted to gain under 4 meV more in the first or 8 meV in the second, and that gain is counted. One that runs out of steps may have up to 50 meV left. The size correction (after Kumagai and Oba) uses a static permittivity of 14.3 to 14.4 by axis.", "Only the nearest neighbours are listed, so longer bonds may be left out.", "A shallow level's depth isn't the hybrid's own, since the model takes its mass and permittivity from the study in r²SCAN.", "The remaining notes are on the crystal's structure and ground state.", "With spin–orbit coupling a gap in r²SCAN is usually too narrow, so it needn't be nearer the real one than the gap without."], "caution": "Some of these results are doubtful; see the notes after them.", "structure": {"cell": {"a": 5.73, "c": 11.554}, "sites": [["Be", "2a", 0, 0, 0], ["Zn", "2c", 0, 0.5, 0.25], ["Sn", "2b", 0, 0, 0.5], ["Sn", "2d", 0, 0.5, 0.75], ["As", "8g", 0.2119, 0.2362, 0.1197]], "relaxed_in": "r²SCAN", "starting_structure": "a calculated one from the Open Quantum Materials Database"}, "values": {"host_band_gap_eV": 1.15, "stable_charges": [1, 0], "transition_levels": [{"charges": "+1/0", "above_valence_band_eV": 1.15, "below_conduction_band_eV": 0.0, "kind": "shallow donor"}]}, "ground_state": {"method": "r²SCAN", "program": "our DFT code", "energy_above_hull_meV_per_atom": 5, "magnetic_order": "none"}, "notes_on_the_results": {"notes": ["VASP then ran HSE06 on two of the defect's structures and on the perfect cell, with the atoms held. Those are the states that were stable in r²SCAN or might become so, and the hybrid hasn't tested any other charge. The valence-band top is the perfect cell's highest level, moved by r²SCAN's step from its k-point to the true top, and the gap of 1.2 eV is HSE06's by our DFT code. These values leave out spin–orbit coupling, which narrows the ground state's gap by 0.11 eV.", "As the Fermi level rises through the gap, the defect's charge goes from +1 to 0. (+1/0) is shallow: no deeper state of its electron was found, and a hydrogen-like model with a calculated band mass of 0.096 free-electron masses binds it by under 0.01 eV. No negative state was found to be stable in the gap.", "Counting from the valence-band top, the study from r²SCAN's energies, in the same gap, has (+1/0) shallow, under 0.01 eV from the conduction-band bottom by a hydrogen-like model.", "At a charge of +1, it has 4 As at 2.44 Å, where Be had 4 As at 2.28 Å.", "In HSE06 some of the charge is in a band at a charge of 0, so that state is left out.", "At a charge of −1 the extra electrons spread widely from each of the search's usual starting structures that settled in PBEsol, whose conduction band lies too low. So three distorted starting structures were relaxed again at a k-point where that band lies 0.29 eV higher. None gave a settled structure with those electrons localised in the gap. A DX centre isn't ruled out.", "These further numbers aren't settled. A state at a charge of 0 isn't counted, since some of the charge is in a band. If it is counted, then by HSE06's own states, at +1 and 0, (+1/0) lies 0.22 eV inside the conduction band. The energy of so spread an electron depends on the cell. At its one k-point, the perfect crystal's lowest empty level lies 0.47 eV above the conduction-band bottom, and the electron gains up to 0.11 eV by exchange with itself.", "The remaining notes are on the crystal's structure and ground state.", "At its size, the gap in r²SCAN is typically 20 to 40% too narrow, by our tests, and can be under half the real one."]}, "run_times": {"this_property": ["Our DFT code, r²SCAN single point (8 atoms, 4×4×4 k-mesh): 10 s on 4 vCPUs (Intel Xeon Platinum 8488C).", "Our DFT code, HSE06 single point with band energies (8 atoms, 75 k-points, bands at 2 k-points): 56 s on 16 vCPUs (AMD EPYC).", "Our DFT code, r²SCAN single point with band energies (8 atoms, 5×5×5 k-mesh, bands at 4 k-points): 11 s on 4 vCPUs (Intel Xeon Platinum 8488C).", "Our DFT code, r²SCAN DFPT Γ-point phonons, permittivity and Born charges with their ground state (8 atoms, 200 k-points, further k-points of its own for the field's response): 5.3 min on 4 vCPUs (Intel Xeon 6975P-C).", "pydefect, finite-size charge corrections, 8 runs: 2 to 3 s each on 4 vCPUs, summing to 18 s.", "Its runs, timed or not, include those on the perfect crystal, and the semilocal search for the defect's structures."]}}